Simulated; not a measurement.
{"formula": "PtI3", "space_group": "C2/c", "property": "point defect", "of": {"defect": "Te on I's site", "site": ["I", "8f", 0.1443, 0.0992, 0.1229]}, "method": {"name": "r²SCAN+rVV10 supercell at one k-point, searched from several starting structures in PBEsol, corrected for its size, and set against HSE06's band edges", "program": "VASP 6.6.1, with our DFT code for the band edges and the permittivity, and pydefect 0.10.1 for the correction", "known_error": "Twenty-four acceptors' levels were 0.26 eV from measured ones on average, and mostly too deep; formation energies were 0.5 eV off for Schottky and Frenkel pairs, nearly all in halides, and a like calculation of neutral oxygen vacancies was 0.8 eV off."}, "caution": "Some of these results are doubtful; see the notes after them.", "structure": {"cell": {"a": 6.737, "b": 12.034, "c": 13.333, "beta": 100.94}, "sites": [["Pt", "4c", 0.25, 0.25, 0], ["Pt", "4e", 0, 0.595, 0.25], ["I", "8f", 0.1075, 0.246, 0.6208], ["I", "8f", 0.1314, 0.4348, 0.1382], ["I", "8f", 0.1443, 0.0992, 0.1229]], "relaxed_in": "r²SCAN+rVV10", "starting_structure": "a calculated one from the Materials Project"}, "values": {"host_band_gap_eV": 1.0, "stable_charges": [1, 0, -1], "transition_levels": [{"charges": "+1/0", "above_valence_band_eV": 0.23, "below_conduction_band_eV": 0.77}, {"charges": "0/-1", "above_valence_band_eV": 0.83, "below_conduction_band_eV": 0.17}], "formation_energy_with_fermi_level_at_valence_band_top_eV": {"+1": 0.46, "0": 0.69, "-1": 1.53}, "formation_energy_with_fermi_level_in_mid_gap_eV": 0.69, "growth_for_these_energies": {"chemical_potentials_from_elements_at_0_K_eV": {"Te": -0.63, "I": -0.16}, "in_equilibrium_with": ["solid Pt₇I₁₅ from our own calculations", "solid PtTeI (structure by analogy)"]}, "unpaired_electrons": {"+1": 0, "0": 1, "-1": 0}, "capture_of_a_carrier": {"charge_before": -1, "captures": "hole", "zero_phonon_line_eV": 0.84, "relaxation_energy_eV": 0.09, "mean_phonon_energy_meV": null, "huang_rhys_factor": null, "classical_barrier_to_nonradiative_capture_eV": null, "emission_peak_if_radiative_eV": 0.75, "emission_width_at_300_K_eV": 0.16}}, "ground_state": {"method": "r²SCAN+rVV10", "program": "our DFT code", "energy_above_hull_meV_per_atom": 0, "magnetic_order": "none"}, "notes_on_the_results": {"notes": ["Charges from +1 to −1 were calculated, in a supercell of 48 atoms whose images lie 11.8 Å apart. There, at one mean-value k-point, away from Γ, VASP relaxed eleven defect structures with PBEsol, and then, with r²SCAN+rVV10, the best at each charge that the defect held. A relaxation stops, often at its first step in the second functional, once it is predicted to gain under 4 meV more in the first or 8 meV in the second, and that gain is counted. One that runs out of steps may have up to 50 meV left. The size correction (after Kumagai and Oba) uses a static permittivity of 10 to 24 by axis, from our DFT code's perturbation theory with r²SCAN. That functional gives this crystal a direct gap of only 0.47 eV, so the permittivity is a rough one, from a coarse k-mesh that avoids the points of high symmetry. Of three sites it is on the one that is lowest at a charge of −1, by 0.12 and 0.83 eV in PBEsol. Its other charges were started only there, and on another site its levels may differ.", "Aligned by the mean electrostatic potential, HSE06's valence-band top lies 0.39 eV below r²SCAN+rVV10's, and its conduction-band bottom 0.16 eV above r²SCAN+rVV10's, whose gap is 0.44 eV with the supercell's settings. These values leave out spin–orbit coupling, which narrows the ground state's gap by 0.05 eV. Unless it is said below, a deep level stays put while those edges move, so its depth changes by that edge's shift.", "At a charge of −1, it has 2 Pt at 2.57 to 2.63 Å, where I had 2 Pt at 2.63 to 2.66 Å. At a charge of 0, with one unpaired electron and 59% of the atoms' spin on one Te, it has 2 Pt at 2.55 to 2.59 Å, where I had 2 Pt at 2.63 to 2.66 Å. At a charge of +1, it has 2 Pt at 2.54 to 2.60 Å and 1 I at 2.94 Å, where I had 2 Pt at 2.63 to 2.66 Å, and lies 0.5 Å off the site.", "By these energies the crystal can't form from I₂ at 1000 K and 1 bar (−1.06 eV for I), so the growth that needs the least of that gas is taken, whether or not it is the best.", "At a charge of −1 the defect can capture a hole from the valence-band top, which frees 0.84 eV. The atoms then move, by 2.8 amu^½ Å in mass-weighted distance, and give 0.09 eV to phonons, so the emission peaks at 0.75 eV. Of that relaxation, 0.02 eV is the correction for the cell's size, mostly for the ions' polarisation beyond it. The motion and its forces are only those within the cell. They relax too little within the cell for the phonons' energy to be told from noise, but by a classical estimate the band is 0.16 eV wide at half its height at 300 K. As it came, that energy is 12 meV, for a Huang–Rhys factor of 7.3, which is only for information. The two states' parabolas cross 1.6 eV up, which is the classical barrier to capture without light. Any error in HSE06's gap passes into these energies. With so little relaxation the barrier can't be told from noise either. In our tests in GaN, this method's emission peaks were 0.15 to 0.9 eV too low.", "The level (+1/0) lies inside r²SCAN's own valence band, and would leave the gap if it moved with that edge to HSE06's. Only the nearest neighbours are listed, so longer bonds may be left out.", "The remaining notes are on the crystal's structure and ground state.", "The ground state's band edges weren't searched for again with spin–orbit coupling, so its gap with that may be too wide.", "In r²SCAN+rVV10, a gap as narrow as this crystal's is often half the real one, or less."]}, "run_times": {"this_property": ["Our DFT code, r²SCAN single point (16 atoms, 24 k-points): 19 s on 4 vCPUs (AMD EPYC).", "Our DFT code, r²SCAN single point (16 atoms, 80 k-points): 18 s on 16 vCPUs (AMD EPYC).", "Our DFT code, r²SCAN single point with band energies, 2 runs (16 atoms, 50 k-points): 17 s (bands at 30 k-points) and 24 s (bands at 75 k-points) on 16 vCPUs (AMD EPYC).", "Our DFT code, r²SCAN single point with band energies (16 atoms, 45 k-points, bands at 4 k-points): 29 s on 4 vCPUs (Intel Xeon).", "Our DFT code, HSE06 single point with band energies (16 atoms, 30 k-points, bands at 10 k-points): 8.9 min on 32 vCPUs (Intel Xeon).", "Our DFT code, r²SCAN DFPT permittivity and Born charges with their ground state (16 atoms, 24 k-points): 7.6 min on 16 vCPUs (AMD EPYC).", "Our DFT code, r²SCAN DFPT Γ-point phonons with their ground state (16 atoms, 24 k-points): 2.6 min on 16 vCPUs (Intel Xeon).", "pydefect, finite-size charge corrections, 11 runs: 2 to 3 s each on 4 vCPUs (AMD EPYC), summing to 23 s.", "Its runs, timed or not, include those on the perfect crystal, and any on an element, but not those behind its hull of competing phases."]}}